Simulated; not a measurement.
{"formula": "Pb2BiSbO8", "space_group": "Cmmm", "property": "relaxed structure and formation energy", "method": {"name": "r²SCAN", "program": "dft", "known_error": "On oxides and halides in our tests, it missed measured formation enthalpies by 0.07 eV per atom and volumes by 1% on average. Its competing phases and elements may have used any of our builds. Put on one zero, their energies agreed within 0.13 meV per atom in nine of ten, but about one magnetic run in fifty ended in another state."}, "notes": ["A learned potential took the relaxation's first steps, and DFT finished it. No distortion of lower symmetry was looked for, except any that an order of spins or orbitals brings, so the crystal may be unstable against one.", "The values with spin–orbit coupling rest on a further run, with no atom moved. All the others leave it out. In our tests on four compounds of Pb, formation energies lay 0.12 eV per atom below measured enthalpies on average without the coupling, and 0.03 below with it.", "The hull is built from a list of measured and predicted phases of these elements, in the same method. Most of those were relaxed by a learned potential and then loosely by DFT, which in a few left the potential's cell as it was.", "Without spin–orbit coupling, which lowers free atoms of Tl, Pb, Bi and Po, the cohesive energy is too high.", "A label such as O1 counts that element's sites, in the structure's order.", "Our list of phases has no other structure of this formula, so none was compared."], "caution": "Some of these results are doubtful; see the notes after them.", "structure": {"cell": {"a": 6.985, "b": 7.07, "c": 6.834}, "sites": [["Pb", "4k", 0, 0, 0.2565], ["Bi", "2b", 0.5, 0, 0], ["Sb", "2c", 0.5, 0, 0.5], ["O", "4i", 0, 0.1833, 0], ["O", "4j", 0, 0.2093, 0.5], ["O", "8o", 0.3118, 0, 0.2822]], "relaxed_in": "r²SCAN", "before_relaxation": {"source": "a calculated one from the Alexandria database", "space_group": "Cmmm", "cell": {"a": 7.106, "b": 7.17, "c": 6.9}, "sites": [["Pb", "4k", 0, 0, 0.2564], ["Bi", "2b", 0.5, 0, 0], ["Sb", "2c", 0.5, 0, 0.5], ["O", "4i", 0, 0.1843, 0], ["O", "4j", 0, 0.209, 0.5], ["O", "8o", 0.3132, 0, 0.2803]]}}, "values": {"formation_energy_eV_per_atom": -1.184, "energy_above_hull_meV_per_atom": 56, "cohesive_energy_eV_per_atom": 3.95, "band_gap_eV": 0.44, "gap_is_direct": false, "least_direct_gap_eV": 0.86, "density_g_per_cm3": 8.59, "volume_Å3_per_atom": 14.06, "magnetic_order": "none", "formation_energy_with_spin_orbit_eV_per_atom": -1.092, "band_gap_with_spin_orbit_eV": 0.41, "least_direct_gap_with_spin_orbit_eV": 0.84, "dimensions_of_bonding": 3, "is_polar": false, "nearest_neighbours_Å": {"Sb–O": 1.99, "Pb–O": 2.18, "Bi–O": 2.24}, "neighbours": {"Pb": "6 O (2 at 2.18, 2 at 2.19 and 2 at 2.23 Å) [PbO₆ octahedron, angles 73 to 102°]", "Bi": "6 O (2 at 2.24 and 4 at 2.33 Å) [BiO₆ octahedron, angles 69 to 111°]", "Sb": "6 O (4 at 1.99 and 2 at 2.06 Å) [SbO₆ octahedron, angles 83 to 97°]", "O1": "2 Pb at 2.18 Å and 1 Bi at 2.24 Å", "O2": "1 Sb at 2.06 Å and 2 Pb at 2.23 Å", "O3": "1 Sb at 1.99 Å, 1 Pb at 2.19 Å and 1 Bi at 2.33 Å"}, "shortest_distances_of_other_pairs_Å": {"Pb–Pb": 3.33, "Bi–Sb": 3.42, "Pb–Sb": 3.87, "Pb–Bi": 3.91}, "lowest_mixture_of_other_formulas": [{"formula": "PbO2", "space_group": "P4_2/mnm", "share_of_atoms": 0.5, "formation_energy_eV_per_atom": -0.964, "structure_is_from": "the Materials Project"}, {"formula": "BiSbO4", "space_group": "C2/c", "share_of_atoms": 0.5, "formation_energy_eV_per_atom": -1.516, "structure_is_from": "the Materials Project"}], "energy_above_that_mixture_meV_per_atom": 56}, "notes_on_the_results": {"notes": ["With a gap as narrow as this crystal's, r²SCAN can put the wrong valley lowest, as it does in Ge.", "Through its 6 O, Pb shares edges with 2 Pb, and corners with 4 Bi and 4 Sb. Through its 6 O, Bi shares edges with 2 Sb, and corners with 8 Pb. Through its 6 O, Sb shares edges with 2 Bi, and corners with 8 Pb.", "The formation energy is relative to fcc Pb, rhombohedral Bi, rhombohedral Sb and O₂ molecules.", "No moments survive from a start with parallel spins.", "The band gap is indirect, from the zone-boundary point k = (0.5, 0.5, 0.5) to a point near k = (0, 0.54, 0.03). The least direct gap lies at a point near k = (0, 0.57, 0.32). Here k is in the reciprocal axes of the conventional cell.", "Spin–orbit coupling changes the gap by at most a third, and on average narrows the direct gaps by under a third of the least one, so the bands are taken not to be inverted by it.", "In r²SCAN, a gap as narrow as this crystal's is often half the real one, or less."]}, "run_times": {"relaxation_and_ground_state": ["The learned potential PET-MAD, first guess at the structure, which DFT may not use (12 atoms): 17 s on 4 vCPUs (Intel Xeon).", "r²SCAN single point, 3 runs (12 atoms): from 6 s (72 k-points) to 17 s (216 k-points) on 4 vCPUs (Intel Xeon), summing to 37 s.", "r²SCAN relaxation (12 atoms, 108 k-points, 6 steps): 21 s on 4 vCPUs (Intel Xeon).", "r²SCAN single point with band energies (12 atoms, 150 k-points, bands at 140 k-points): 16 s on 16 vCPUs (Intel Xeon).", "r²SCAN single point with band energies, 2 runs (12 atoms, 150 k-points): 21 s (bands at 43 k-points) and 23 s (bands at 25 k-points) on 4 vCPUs (Intel Xeon).", "r²SCAN+SOC single point with band energies, 2 runs (12 atoms, 72 k-points): 9 s (bands at 12 k-points) and 12 s (with a search for the band edges over many further k-points) on 16 vCPUs (Intel Xeon).", "Together these used 18 vCPU-minutes."]}}